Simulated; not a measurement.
{"formula": "MgZr3Cu4", "space_group": "I4/mmm", "property": "plasma frequency and Fermi velocity", "method": {"name": "r²SCAN", "program": "The DFT code and BoltzTraP2 26.3.1", "known_error": "In our tests on 28 metals, its plasma frequencies missed the measured ones by 13% in the median and were mostly too high, most of all in the magnets Fe and FeSn, at 1.7 and 2.6 times the measured."}, "notes": ["BoltzTraP2 interpolated the bands from 338 irreducible k-points. The sums over the Fermi surface are at 300 K, without spin–orbit coupling. The plasma frequency is Drude's, unscreened. All electrons are taken to have one mean free path λ, which isn't calculated. Correlations that make electrons heavier are left out.", "These are the figures of the magnetic order that is given, and can change much with that order.", "The remaining notes are on the crystal's structure and ground state.", "r²SCAN can give a metal moments that are too large, or that the real one lacks, and can choose the wrong order."], "values": {"plasma_frequency_eV": 3.23, "rms_fermi_velocity_1e5_m_per_s": 2.99, "resistivity_times_mean_free_path_1e-16_ohm_m2": 15.4, "lowest_plasma_frequency_eV": 3.2, "highest_plasma_frequency_eV": 3.25, "resistivity_times_mean_free_path_along_best_axis_1e-16_ohm_m2": 15.4, "resistivity_times_mean_free_path_along_worst_axis_1e-16_ohm_m2": 15.5, "spin_polarisation_of_current_percent": -5}, "structure": {"cell": {"a": 4.51, "c": 13.133}, "sites": [["Mg", "2a", 0, 0, 0], ["Zr", "2b", 0, 0, 0.5], ["Zr", "4e", 0, 0, 0.2401], ["Cu", "8g", 0, 0.5, 0.1178]], "relaxed_in": "r²SCAN", "starting_structure": "a calculated one from the Alexandria database"}, "ground_state": {"method": "r²SCAN", "program": "dft", "energy_above_hull_meV_per_atom": 45, "magnetic_order": "ferromagnetic"}, "notes_on_the_results": {"notes": ["The plasma frequency is 3.25 eV in the ab plane and 3.20 along c, with a root mean square of 3.23.", "The resistivity times λ is 15.5 × 10⁻¹⁶ Ω m² in the ab plane and 15.4 along c, with a harmonic mean of 15.4.", "The mean plasma frequency is 2.22 eV for the majority spin and 2.35 eV for the minority spin, which add in squares. In these sums the two spins have 0.42 and 0.33 states per eV and atom, with root-mean-square velocities of 2.75 and 3.28 × 10⁵ m/s. With one relaxation time, the current's spin polarisation is 5%, in favour of the minority spin."]}, "run_times": {"this_property": ["r²SCAN single point with band energies, 5 runs (8 atoms, 784 k-points, spin-polarised): from 9 s (bands at 65 k-points) to 34 s (bands at 320 k-points) on 16 vCPUs (AMD EPYC), summing to 1.8 min.", "BoltzTraP2, band interpolation and Boltzmann transport, 3 runs (8 atoms): from 5 s (12 bands, 65 irreducible k-points) to 7 s (13 bands, 338 irreducible k-points) on 4 vCPUs (AMD EPYC), summing to 18 s.", "Together these used 30 vCPU-minutes."]}}